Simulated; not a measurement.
{"formula": "PbGe(PO4)2", "space_group": "C2/c", "property": "orbital make-up of the electronic states", "method": {"name": "r²SCAN, with Löwdin's projections of the states", "program": "our DFT code", "known_error": "In our tests on 61 crystals, our DFT code and VASP agreed within 0.05 eV on a centre and 1 point on a share nine times in ten, but another choice of orbitals often changes a share by 10 to 60% of itself, and typically moves a centre by 0.1 eV, or by 0.3 for an early metal's d and 0.7 for a metal's p."}, "notes": ["Our DFT code projects the states on free atoms' orbitals, made orthogonal by Löwdin's method, and our own script averages over energy, so counts and shares are approximate.", "A shell's centre is the mean energy of the middle 80% of its filled states, over all its element's atoms, and its marks are the means around their 10% and 90% points. Its count includes its share of the bonds, so a formally empty shell has one too.", "What a shell has below the lowest energy that is counted, as in the 2s bands of N, O and F, is left out, so its count can be short.", "Energies are from the valence-band top, and states are counted down to −12 eV, or −17 for Pb 6s and Ge 4s. A shell may have gaps between its marks, so its centre is a mean and needn't be a level. Weight in a distant band can pull a mark far out, and the centre too.", "The shares of the highest filled and the lowest empty state are means over any states that are degenerate with them. Those within 0.3 eV can differ, since a flatter band nearby can outweigh that state.", "The rest of the states lies in shells that aren't named, such as most elements' outer s, or in no orbital, as between the atoms.", "These states are calculated without spin–orbit coupling, which would split Pb 6p.", "The remaining notes are on the crystal's structure and ground state.", "The gap in r²SCAN is typically 20 to 30% too narrow, by our tests.", "With spin–orbit coupling a gap in r²SCAN is usually too narrow, so it needn't be nearer the real one than the gap without."], "structure": {"cell": {"a": 16.518, "b": 5.065, "c": 7.979, "beta": 115.11}, "sites": [["Pb", "4e", 0, 0.673, 0.25], ["Ge", "4c", 0.25, 0.25, 0], ["P", "8f", 0.1494, 0.2395, 0.2649], ["O", "8f", 0.0554, 0.2852, 0.1173], ["O", "8f", 0.1515, 0.0272, 0.8641], ["O", "8f", 0.1694, 0.4643, 0.4105], ["O", "8f", 0.2234, 0.2309, 0.1996]], "relaxed_in": "r²SCAN", "starting_structure": "a calculated one from the Materials Cloud three-dimensional crystals database, as copied in the data set Massive Atomic Diversity"}, "values": {"filled_shells": {"Pb 6s": {"electrons_per_atom": 1.9, "centre_eV": -4.79, "lower_mark_eV": -6.9, "upper_mark_eV": -0.6}, "Pb 6p": {"electrons_per_atom": 0.8, "centre_eV": -3.27, "lower_mark_eV": -5.6, "upper_mark_eV": -1.2}, "Ge 4s": {"electrons_per_atom": 0.6, "centre_eV": -9.8, "lower_mark_eV": -11.0, "upper_mark_eV": -5.0}, "Ge 4p": {"electrons_per_atom": 1.0, "centre_eV": -6.75, "lower_mark_eV": -8.8, "upper_mark_eV": -3.2}, "P 3p": {"electrons_per_atom": 1.1, "centre_eV": -5.33, "lower_mark_eV": -7.9, "upper_mark_eV": -2.6}, "O 2p": {"electrons_per_atom": 5.0, "centre_eV": -2.99, "lower_mark_eV": -7.3, "upper_mark_eV": -0.7}}, "shares_within_0.3_eV_of_the_valence_band_top_percent": {"O 2p": 83, "Pb 6s": 13, "Pb 6p": 1, "P 3p": 1, "the rest": 2}, "shares_within_0.3_eV_of_the_conduction_band_bottom_percent": {"Pb 6p": 37, "Ge 4s": 21, "O 2p": 8, "P 3p": 4, "the rest": 29}, "shares_of_the_highest_filled_state_percent": {"O 2p": 87, "Pb 6s": 10, "Pb 6p": 1, "the rest": 1}, "shares_of_the_lowest_empty_state_percent": {"Pb 6p": 39, "Ge 4s": 20, "O 2p": 6, "P 3p": 4, "the rest": 30}}, "ground_state": {"method": "r²SCAN", "program": "our DFT code", "energy_above_hull_meV_per_atom": 0, "magnetic_order": "none"}, "run_times": {"this_property": ["Our DFT code, r²SCAN single point with density of states (24 atoms, 144 k-points, 1,152-point k-mesh for the density of states): 80 s on 16 vCPUs (AMD EPYC)."]}}